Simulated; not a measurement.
{"formula": "Ca2RhAuN", "space_group": "P4/mmm", "property": "relaxed structure and formation energy", "method": {"name": "r²SCAN", "program": "dft", "known_error": "On compounds other than oxides and halides in our tests, it missed measured formation enthalpies by 0.06 eV per atom and volumes by 1.6% on average. Its competing phases and elements may have used one too. Put on one zero, their energies agreed within 0.13 meV per atom in nine of ten, but about one magnetic run in fifty ended in another state."}, "notes": ["A learned potential took the relaxation's first steps, and DFT finished it. No distortion of lower symmetry was looked for, except any that an order of spins or orbitals brings, so the crystal may be unstable against one.", "The values with spin–orbit coupling rest on a further run, with no atom moved. All the others leave it out.", "The hull is built from a list of measured and predicted phases of these elements, in the same method. Most of those were relaxed by a learned potential and then loosely by DFT, which in a few left the potential's cell as it was.", "In our tests the cohesive energies of 22 transition metals missed by 0.4 eV per atom on average, and a compound carries its elements' errors in proportion.", "The states at the Fermi level are averaged over about 0.1 eV.", "The formation energy is relative to fcc Ca, fcc Rh, fcc Au and N₂ molecules.", "Our list of phases has no other structure of this formula, so none was compared."], "structure": {"cell": {"a": 5.003, "c": 3.776}, "sites": [["Ca", "2e", 0, 0.5, 0.5], ["Rh", "1a", 0, 0, 0], ["Au", "1c", 0.5, 0.5, 0], ["N", "1b", 0, 0, 0.5]], "relaxed_in": "r²SCAN", "before_relaxation": {"source": "a calculated one from the Open Quantum Materials Database", "space_group": "P4/mmm", "cell": {"a": 5.028, "c": 3.81}, "sites": [["Ca", "2e", 0, 0.5, 0.5], ["Rh", "1a", 0, 0, 0], ["Au", "1c", 0.5, 0.5, 0], ["N", "1b", 0, 0, 0.5]]}}, "values": {"formation_energy_eV_per_atom": -0.812, "energy_above_hull_meV_per_atom": 0, "cohesive_energy_eV_per_atom": 4.38, "band_gap_eV": 0.0, "states_at_fermi_level_per_eV_per_atom": 0.35, "unenhanced_sommerfeld_coefficient_mJ_per_K2_per_mol_of_atoms": 0.82, "density_g_per_cm3": 6.92, "volume_Å3_per_atom": 18.9, "magnetic_order": "none", "formation_energy_with_spin_orbit_eV_per_atom": -0.807, "band_gap_with_spin_orbit_eV": 0.0, "states_at_fermi_level_with_spin_orbit_per_eV_per_atom": 0.35, "dimensions_of_bonding": 3, "is_polar": false, "nearest_neighbours_Å": {"Rh–N": 1.89, "Ca–N": 2.5, "Ca–Au": 3.13}, "neighbours": {"Ca": "2 N at 2.50 Å (180° apart), 4 Rh at 3.13 Å and 4 Au at 3.13 Å", "Rh": "2 N at 1.89 Å (180° apart), 8 Ca at 3.13 Å and 4 Au at 3.54 Å", "Au": "8 Ca at 3.13 Å and 4 Rh at 3.54 Å", "N": "2 Rh at 1.89 Å (180° apart) and 4 Ca at 2.50 Å [NRh₂Ca₄ octahedron]"}, "shortest_distances_of_other_pairs_Å": {"Ca–Ca": 3.54, "Rh–Rh": 3.78, "Au–Au": 3.78}, "lowest_mixture_of_other_formulas": [{"formula": "CaRhN", "space_group": "P4_2/mmc", "share_of_atoms": 0.6, "formation_energy_eV_per_atom": -0.718, "structure_is_from": "Alexandria"}, {"formula": "CaAu", "space_group": "P2_1/m", "share_of_atoms": 0.4, "formation_energy_eV_per_atom": -0.853, "structure_is_by_analogy": true}], "energy_above_that_mixture_meV_per_atom": -40}, "notes_on_the_results": {"notes": ["The relaxed crystal is itself among the listed phases, one from Alexandria.", "No lower state came from starting with parallel or opposed spins. The first, coarse run had moments, which died in the relaxation."]}, "run_times": {"relaxation_and_ground_state": ["The learned potential PET-MAD, first guess at the structure, which DFT may not use (5 atoms): 13 s on 4 vCPUs (AMD EPYC).", "r²SCAN single point, 11 runs: from 7 s (5 atoms, 96 k-points, spin-polarised) to 37 s (10 atoms, 160 k-points, spin-polarised, light settings) on 4 vCPUs (AMD EPYC), summing to 2.7 min.", "r²SCAN relaxation, 3 runs (5 atoms): from 17 s (882 k-points, 4 steps) to 24 s (384 k-points, spin-polarised, 5 steps) on 4 vCPUs (AMD EPYC), summing to 62 s.", "r²SCAN single point with band energies (5 atoms, 448 k-points, bands at 228 k-points): 14 s on 4 vCPUs (AMD EPYC).", "r²SCAN single point with density of states (5 atoms, 250 k-points, 2,000-point k-mesh for the density of states): 14 s on 4 vCPUs (AMD EPYC).", "r²SCAN+SOC single point with density of states (5 atoms, 250 k-points, 2,000-point k-mesh for the density of states): 13 s on 16 vCPUs (AMD EPYC).", "Together these used 21 vCPU-minutes."]}}